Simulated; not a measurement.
{"formula": "KUO2(SO4)(OH)·H2O", "space_group": "P2_1/c", "property": "band gap", "method": {"name": "HSE06, without phonons or spin–orbit coupling, but for the values that name the coupling", "program": "dft", "known_error": ""}, "notes": ["The change that spin–orbit coupling makes to the gap is from HSE06 made self-consistent with it.", "HSE06's band edges weren't searched for again with the coupling, so its gap with that may really be narrower.", "Coordinates of k are in the reciprocal axes of the conventional cell."], "caution": "The crystal's structure or ground state is in some doubt; see the notes after the results.", "structure": {"cell": {"a": 8.062, "b": 7.913, "c": 11.363, "beta": 107.63}, "sites": [["K", "4e", 0.0663, 0.0407, 0.2997], ["U", "4e", 0.4219, 0.1007, 0.7048], ["H", "4e", 0.1393, 0.1934, -0.0099], ["H", "4e", 0.3285, 0.1212, 0.0192], ["H", "4e", 0.3345, 0.6672, 0.3452], ["S", "4e", 0.2033, 0.7346, 0.5364], ["O", "4e", 0.0759, 0.6673, 0.5935], ["O", "4e", 0.1497, 0.706, 0.4024], ["O", "4e", 0.2184, 0.5784, 0.0595], ["O", "4e", 0.2457, 0.1672, 0.7594], ["O", "4e", 0.2636, 0.2231, 0.0221], ["O", "4e", 0.3762, 0.6527, 0.5917], ["O", "4e", 0.4104, 0.5132, 0.8483], ["O", "4e", 0.428, 0.6481, 0.3082]], "relaxed_in": "r²SCAN", "starting_structure": "a measured one from the Crystallography Open Database"}, "values": {"band_gap_eV": 4.46, "gap_type": "direct", "valence_top_at": "zone-boundary point k = (0.5, 0, 0)", "conduction_bottom_at": "zone-boundary point k = (0.5, 0, 0)", "least_direct_gap_eV": 4.46, "band_gap_with_spin_orbit_eV": 4.16, "least_direct_gap_with_spin_orbit_eV": 4.16}, "ground_state": {"method": "r²SCAN", "program": "dft", "energy_above_hull_meV_per_atom": 0, "band_gap_eV": 2.65, "band_gap_with_spin_orbit_eV": 2.31, "magnetic_order": "none"}, "notes_on_the_results": {"notes": ["A uranyl group also absorbs light from about 2.5 eV (Skrodzki et al., 2018, Sci. Rep. 8, 11629), by an excitation within the group, which a band gap leaves out.", "The remaining notes are on the crystal's structure and ground state.", "The ground state's band edges weren't searched for again with spin–orbit coupling, so its gap with that may be too wide."]}, "run_times": {"this_property": ["HSE06 single point with band energies (56 atoms, 18 k-points, bands at 6 k-points): 7.2 min on 32 vCPUs (AMD EPYC).", "HSE06 single point with band energies (56 atoms, 8 k-points, bands at 1 k-point): 4.3 min on 16 vCPUs (AMD EPYC).", "HSE06+SOC single point with band energies (56 atoms, 8 k-points, bands at 1 k-point): 18 min on 32 vCPUs (Intel Xeon).", "Together these used 15 vCPU-hours."]}}